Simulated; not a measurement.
{"material": "amorphous SiO₂/largely crystalline HfO₂ with an oxide layer of Cs", "family": "dipole layers between amorphous silica and largely crystalline hafnia", "design": {"dopant": "Cs", "codopant": null, "share": 50}, "added_cations_1e14_per_cm2": {"Cs": 7.26}, "method": "Learned potentials made this structure. NEP89 quenched the two films, and PET-MAD relaxed them, and then, with every mass set to 25 u, melted the middle of the stack at 5000 K, held it at 3200 K for 4.5 ps, cooled it to 1400 K in 9 ps and then to 100 K, and relaxed it. r²SCAN at 500 eV (PAW, Γ point, dipole correction) then relaxed it for up to 12 steps, towards 0.12 eV/Å. Atoms tagged 0 stayed where the potentials put them, and those tagged 2 moved as one body. The undoped stacks' and crystalline oxides' values were calculated beforehand in the DFT code, with the same PAW files. A threshold shift is the vacuum step of a blank, which is the same stack with a layer of HfO₂, less this stack's.", "check_against_measurements": "This method missed its check: for six elements, differences between mean shifts were 0.32 V off, where 0.25 was allowed and predicting no change gives 0.44. That supports a large change's direction, and not its size. The other quantities are unchecked. No measured shift was compared for Cs.", "limits": "There is no silicon channel, gate metal or fixed charge, and the layer was put at the interface by hand. The potentials have no explicit long-range electrostatics. PET-MAD's energies favour large dipoles more than r²SCAN's do, so it probably exaggerates differences between layers. The slab's free faces can set its gap. The melt's height is fixed by an assumed volume for each oxide, which the added thickness mostly repeats.", "note": "This is one small glass. Its step scatters from glass to glass by 0.6 to 1.2 V, depending on the layer, so only the mean of many is a prediction. A state's shares are as the DFT code divides it among the atoms, and another division would give other shares.", "zero_of_the_shifts": "The blank only adds HfO₂ to HfO₂, which should shift nothing, yet its vacuum step lies 0.26 ± 0.05 V from that of the stack with no layer, for an unknown cause. So the zero of these shifts is unsure by about that much, and those from the blank were mostly more negative than the measured ones.", "threshold_shift_of_all_cells_V": {"mean": -2.41, "standard_error": 0.131, "cells": 118, "mean_from_the_stack_with_no_layer": -2.133}, "r2SCAN": {"vacuum_step_hafnia_less_silica_eV": -1.164, "slab_gap_eV": 3.266, "highest_filled_state_shares": {"O": 0.93, "Si": 0.03, "Hf": 0.0, "Cs": 0.04}, "lowest_empty_state_shares": {"O": 0.39, "Si": 0.0, "Hf": 0.61, "Cs": 0.0}, "threshold_shift_V": -0.697, "largest_force_left_eV_per_angstrom": 0.082, "dopants": {"Cs": {"effective_coordination_number": 4.72, "oxygen_bond_angstrom": 3.065, "share_of_its_oxygens_on_Si": 0.5, "share_of_its_oxygens_on_Hf": 0.5}}, "Si_O_Si_bridges": 46, "oxygens_on_one_Si": 4, "O_O_bonds": 0}, "structure_from_the_learned_potentials": {"cell_angstrom": [10.5, 10.5, 30.0], "elements": "O O O O Si O Si O O O O O Si O O Si Si Si O Si Si O O O Si O Si O O Si O O O Si O O O O O Si Si O O Si O O O O O Si Si O O O O O O Si Si O Si O O O Si Si O O Si O O Si O Hf Hf O O O O O O O O O O O O Hf O O Hf Hf O O O Hf Hf O O Hf O Hf Hf O Hf Hf Hf Hf O O Hf O Hf O O O O O O O O O O Hf O O O O Hf Hf Hf Hf O O O O Hf O Hf O O Hf O O O O Cs Cs Cs O Cs Cs Cs O Cs Cs", "tags": "010011110010000101000110111100010010000011101100100010111111000110101101212112222211122112221222111211121121112222121111211121222112122222212111111111111111", "positions_angstrom": [[7.958, 3.794, 7.399], [6.118, 8.537, 9.797], [5.118, 6.359, 5.099], [9.864, 5.05, 5.848], [2.799, 9.854, 9.248], [10.424, 0.36, 9.737], [4.062, 4.791, 10.296], [6.361, 9.909, 11.967], [9.252, 0.925, 7.55], [0.346, 1.408, 5.417], [4.724, 3.623, 11.256], [6.62, 9.999, 7.413], [1.799, 3.466, 8.361], [5.679, 4.941, 7.188], [5.818, 0.955, 5.24], [0.952, 8.403, 11.331], [1.825, 1.175, 6.095], [5.814, 8.497, 11.395], [1.164, 7.209, 6.306], [4.845, 2.131, 5.791], [5.746, 4.946, 5.555], [6.53, 3.253, 9.408], [6.712, 1.989, 11.752], [1.703, 10.051, 6.1], [1.019, 1.483, 10.259], [4.301, 8.205, 11.87], [6.842, 6.038, 10.657], [5.417, 5.699, 9.888], [5.318, 7.782, 7.429], [0.31, 5.913, 6.88], [3.46, 8.271, 5.754], [3.195, 5.772, 11.226], [8.858, 8.914, 8.579], [5.643, 9.071, 8.362], [2.22, 9.136, 10.602], [2.117, 8.838, 8.179], [7.311, 4.863, 5.09], [4.976, 3.59, 5.039], [1.847, 2.175, 7.383], [2.095, 8.552, 6.581], [9.312, 7.449, 9.158], [0.072, 9.375, 12.216], [7.863, 0.427, 9.958], [9.296, 1.217, 5.921], [7.198, 4.626, 11.452], [0.784, 2.967, 9.518], [4.357, 10.012, 8.68], [9.771, 6.56, 7.905], [8.083, 6.534, 9.76], [6.4, 3.652, 7.872], [5.002, 7.804, 5.829], [8.697, 2.614, 5.345], [10.489, 7.568, 10.289], [8.28, 0.032, 5.371], [8.683, 0.589, 12.575], [0.042, 0.196, 14.533], [3.197, 4.065, 9.111], [9.076, 0.035, 8.912], [7.482, 0.557, 11.54], [1.738, 7.433, 12.389], [6.719, 10.214, 5.776], [3.318, 1.574, 5.517], [5.481, 2.404, 7.301], [1.097, 1.78, 11.784], [9.612, 9.973, 13.455], [8.514, 4.124, 5.902], [2.407, 0.888, 9.55], [6.064, 8.851, 5.151], [6.296, 3.318, 10.983], [6.634, 7.149, 11.835], [1.253, 4.799, 7.612], [3.312, 6.94, 12.417], [6.282, 2.418, 23.138], [6.278, 0.431, 19.267], [7.747, 2.416, 24.53], [2.306, 2.518, 19.496], [10.243, 4.167, 21.307], [1.029, 5.919, 23.141], [1.03, 9.423, 23.137], [1.032, 2.422, 23.147], [9.005, 9.432, 22.94], [3.793, 7.672, 24.896], [7.84, 0.907, 20.476], [2.423, 0.651, 21.282], [6.847, 4.241, 17.807], [6.599, 4.164, 24.96], [3.756, 9.433, 22.941], [1.115, 0.756, 19.727], [8.792, 5.449, 15.863], [3.792, 4.17, 24.907], [5.169, 7.667, 23.431], [7.752, 5.915, 24.529], [7.322, 6.176, 19.914], [1.354, 7.671, 24.949], [9.008, 2.419, 22.948], [5.163, 0.669, 23.43], [6.048, 4.301, 19.627], [2.088, 5.249, 19.919], [2.445, 7.834, 20.801], [10.413, 0.672, 23.432], [4.976, 0.594, 21.222], [6.03, 7.655, 19.279], [3.52, 9.471, 20.658], [6.605, 7.666, 24.956], [3.489, 6.176, 20.859], [0.918, 4.055, 18.916], [7.752, 9.42, 24.526], [3.776, 2.237, 20.856], [10.247, 0.727, 21.371], [5.255, 2.395, 19.388], [2.502, 5.919, 24.526], [6.279, 9.418, 23.141], [2.5, 2.42, 24.535], [9.039, 4.17, 24.904], [1.506, 4.062, 17.15], [1.348, 0.668, 24.959], [6.705, 0.682, 17.475], [6.825, 7.272, 17.454], [5.028, 7.712, 21.236], [7.67, 3.89, 20.743], [9.039, 0.668, 24.905], [9.736, 5.431, 18.877], [4.651, 4.163, 21.268], [9.07, 5.787, 20.797], [6.596, 0.669, 24.955], [2.497, 10.12, 18.959], [3.79, 0.672, 24.903], [1.351, 4.172, 24.961], [10.417, 7.671, 23.428], [9.039, 2.441, 20.844], [9.064, 9.537, 20.712], [10.416, 4.168, 23.435], [9.77, 7.634, 21.2], [9.006, 5.921, 22.944], [9.044, 7.672, 24.897], [3.759, 5.916, 22.944], [2.501, 9.423, 24.525], [3.757, 2.424, 22.949], [5.164, 4.165, 23.435], [7.413, 9.048, 19.741], [6.28, 5.914, 23.144], [8.116, 5.718, 17.565], [4.925, 9.347, 19.068], [4.769, 5.941, 19.225], [10.224, 9.854, 19.207], [8.622, 8.893, 14.059], [9.959, 8.659, 16.567], [3.639, 2.03, 16.904], [9.114, 2.249, 16.182], [10.203, 2.336, 19.183], [0.104, 4.481, 12.156], [2.811, 6.532, 16.668], [2.656, 0.309, 13.344], [3.793, 6.49, 13.836], [6.401, 5.346, 14.336], [6.222, 9.311, 15.307]]}, "structure_after_r2SCAN": {"cell_angstrom": [10.5, 10.5, 30.0], "elements": "O O O O Si O Si O O O O O Si O O Si Si Si O Si Si O O O Si O Si O O Si O O O Si O O O O O Si Si O O Si O O O O O Si Si O O O O O O Si Si O Si O O O Si Si O O Si O O Si O Hf Hf O O O O O O O O O O O O Hf O O Hf Hf O O O Hf Hf O O Hf O Hf Hf O Hf Hf Hf Hf O O Hf O Hf O O O O O O O O O O Hf O O O O Hf Hf Hf Hf O O O O Hf O Hf O O Hf O O O O Cs Cs Cs O Cs Cs Cs O Cs Cs", "tags": "010011110010000101000110111100010010000011101100100010111111000110101101212112222211122112221222111211121121112222121111211121222112122222212111111111111111", "positions_angstrom": [[7.958, 3.794, 7.399], [6.097, 8.519, 9.795], [5.118, 6.359, 5.099], [9.864, 5.05, 5.848], [2.808, 9.848, 9.252], [10.448, 0.372, 9.708], [4.089, 4.764, 10.276], [6.326, 9.891, 11.948], [9.252, 0.925, 7.55], [0.346, 1.408, 5.417], [4.757, 3.595, 11.237], [6.62, 9.999, 7.413], [1.799, 3.466, 8.361], [5.679, 4.941, 7.188], [5.818, 0.955, 5.24], [0.996, 8.32, 11.26], [1.825, 1.175, 6.095], [5.8, 8.464, 11.392], [1.164, 7.209, 6.306], [4.845, 2.131, 5.791], [5.746, 4.946, 5.555], [6.553, 3.208, 9.393], [6.764, 1.976, 11.767], [1.703, 10.051, 6.1], [1.03, 1.484, 10.279], [4.301, 8.173, 11.913], [6.858, 6.014, 10.649], [5.445, 5.662, 9.858], [5.318, 7.782, 7.429], [0.31, 5.913, 6.88], [3.46, 8.271, 5.754], [3.237, 5.75, 11.212], [8.858, 8.914, 8.579], [5.643, 9.071, 8.362], [2.272, 9.081, 10.587], [2.117, 8.838, 8.179], [7.311, 4.863, 5.09], [4.976, 3.59, 5.039], [1.847, 2.175, 7.383], [2.095, 8.552, 6.581], [9.32, 7.441, 9.154], [0.037, 9.312, 12.026], [7.886, 0.407, 9.979], [9.296, 1.217, 5.921], [7.223, 4.602, 11.43], [0.817, 2.96, 9.535], [4.357, 10.012, 8.68], [9.771, 6.56, 7.905], [8.081, 6.559, 9.762], [6.4, 3.652, 7.872], [5.002, 7.804, 5.829], [8.697, 2.614, 5.345], [10.563, 7.492, 10.205], [8.28, 0.032, 5.371], [8.652, 0.451, 12.63], [0.028, -0.256, 14.47], [3.219, 4.051, 9.089], [9.091, 0.032, 8.918], [7.48, 0.514, 11.556], [1.755, 7.394, 12.375], [6.719, 10.214, 5.776], [3.318, 1.574, 5.517], [5.481, 2.404, 7.301], [1.091, 1.73, 11.815], [9.572, 9.697, 13.316], [8.514, 4.124, 5.902], [2.421, 0.875, 9.579], [6.064, 8.851, 5.151], [6.333, 3.29, 10.968], [6.604, 7.108, 11.83], [1.253, 4.799, 7.612], [3.326, 6.889, 12.42], [6.725, 1.662, 22.764], [6.718, -0.323, 18.96], [8.189, 1.659, 24.156], [2.794, 1.746, 19.044], [10.715, 3.407, 20.93], [1.472, 5.162, 22.767], [1.472, 8.666, 22.763], [1.474, 1.665, 22.773], [9.447, 8.675, 22.566], [4.236, 6.916, 24.522], [8.307, 0.158, 20.125], [2.873, -0.096, 20.871], [7.223, 3.548, 17.441], [7.042, 3.407, 24.586], [4.199, 8.676, 22.567], [1.583, -0.009, 19.304], [9.116, 4.826, 15.456], [4.234, 3.414, 24.533], [5.612, 6.91, 23.057], [8.194, 5.159, 24.155], [7.793, 5.435, 19.539], [1.797, 6.914, 24.575], [9.45, 1.663, 22.574], [5.606, -0.088, 23.056], [6.521, 3.576, 19.306], [2.544, 4.45, 19.588], [2.9, 7.054, 20.413], [10.856, -0.085, 23.058], [5.416, -0.154, 20.845], [6.479, 6.913, 18.943], [3.959, 8.701, 20.296], [7.047, 6.91, 24.582], [3.943, 5.401, 20.503], [1.393, 3.298, 18.509], [8.194, 8.664, 24.152], [4.221, 1.494, 20.469], [10.729, -0.026, 20.978], [5.739, 1.666, 19.066], [2.944, 5.162, 24.152], [6.721, 8.661, 22.767], [2.943, 1.663, 24.161], [9.482, 3.414, 24.529], [1.991, 3.473, 16.761], [1.79, -0.088, 24.585], [7.101, -0.019, 17.165], [7.225, 6.547, 17.1], [5.476, 6.955, 20.877], [8.161, 3.145, 20.364], [9.481, -0.089, 24.531], [10.185, 4.671, 18.477], [5.108, 3.419, 20.903], [9.551, 5.027, 20.414], [7.039, -0.088, 24.581], [2.916, 9.267, 18.594], [4.232, -0.085, 24.529], [1.793, 3.416, 24.587], [10.859, 6.915, 23.054], [9.524, 1.681, 20.47], [9.529, 8.789, 20.339], [10.858, 3.411, 23.061], [10.226, 6.881, 20.824], [9.449, 5.165, 22.57], [9.486, 6.916, 24.523], [4.201, 5.16, 22.57], [2.943, 8.667, 24.151], [4.199, 1.667, 22.575], [5.606, 3.408, 23.061], [7.865, 8.306, 19.384], [6.723, 5.158, 22.77], [8.528, 5.009, 17.202], [5.368, 8.59, 18.714], [5.22, 5.195, 18.873], [10.657, 9.098, 18.816], [8.587, 8.535, 13.75], [9.949, 8.061, 16.189], [4.46, 1.928, 16.466], [9.236, 1.674, 15.939], [10.658, 1.593, 18.785], [0.332, 4.362, 12.87], [2.902, 6.408, 16.873], [2.583, 0.184, 13.405], [3.78, 6.4, 13.839], [6.364, 5.059, 14.292], [6.182, 8.751, 15.103]]}, "run_times": ["melt and quench of 2 cells with the learned potential PET-MAD, 64 runs (156 atoms): 2,062 to 5,764 s each on 4 vCPUs (AMD EPYC, Intel Xeon).", "r²SCAN relaxation, 125 runs (156 atoms): 145 to 1,074 s each on 16 vCPUs (AMD EPYC, Intel Xeon).", "HSE06 single point, 4 runs (156 atoms): 440 to 993 s each on 16 vCPUs (AMD EPYC, Intel Xeon)."]}